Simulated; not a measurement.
{"formula": "Na3AuH4", "space_group": "Pmn2_1", "property": "orbital make-up of the electronic states", "method": {"name": "r²SCAN, with Löwdin's projections of the states", "program": "our DFT code", "known_error": "In our tests on 61 crystals, our DFT code and VASP agreed within 0.05 eV on a centre and 1 point on a share nine times in ten, but another choice of orbitals often changes a share by 10 to 60% of itself, and typically moves a centre by 0.1 eV, or by 0.3 for an early metal's d and 0.7 for a metal's p."}, "notes": ["Our DFT code projects the states on free atoms' orbitals, made orthogonal by Löwdin's method, and our own script averages over energy, so counts and shares are approximate.", "A shell's centre is the mean energy of the middle 80% of its filled states, over all its element's atoms, and its marks are the means around their 10% and 90% points. Its count includes its share of the bonds, so a formally empty shell has one too.", "Energies are from the valence-band top, and states are counted down to −12 eV. A shell may have gaps between its marks, so its centre is a mean and needn't be a level. Weight in a distant band can pull a mark far out, and the centre too.", "The shares of the highest filled and the lowest empty state are means over any states that are degenerate with them. Those within 0.3 eV can differ, since a flatter band nearby can outweigh that state.", "These states are calculated without spin–orbit coupling, which would split Au 5d.", "The remaining notes are on the crystal's structure and ground state.", "The gap in r²SCAN is typically 20 to 30% too narrow, by our tests."], "caution": "Some of these results are doubtful; see the notes after them.", "structure": {"cell": {"a": 6.82, "b": 6.103, "c": 5.599}, "sites": [["Na", "2a", 0, 0.0955, 0], ["Na", "4b", 0.2411, 0.3334, 0.4936], ["Au", "2a", 0, 0.7921, 0.4804], ["H", "2a", 0, 0.0821, 0.4195], ["H", "2a", 0, 0.7799, 0.7979], ["H", "4b", 0.228, 0.6973, 0.3984]], "relaxed_in": "r²SCAN", "starting_structure": "a calculated one from the Alexandria database"}, "values": {"filled_shells": {"Au 5d": {"electrons_per_atom": 9.7, "centre_eV": -3.89, "lower_mark_eV": -5.4, "upper_mark_eV": -1.2}, "H 1s": {"electrons_per_atom": 1.5, "centre_eV": -3.46, "lower_mark_eV": -6.2, "upper_mark_eV": -0.6}}, "shares_within_0.3_eV_of_the_valence_band_top_percent": {"H 1s": 59, "Au 5d": 30, "the rest": 11}, "shares_within_0.3_eV_of_the_conduction_band_bottom_percent": {"H 1s": 9, "Au 5d": 3, "the rest": 88}, "shares_of_the_highest_filled_state_percent": {"H 1s": 62, "Au 5d": 30, "the rest": 8}, "shares_of_the_lowest_empty_state_percent": {"H 1s": 2, "Au 5d": 2, "the rest": 96}}, "ground_state": {"method": "r²SCAN", "program": "our DFT code", "energy_above_hull_meV_per_atom": 39, "magnetic_order": "none"}, "notes_on_the_results": {"notes": ["The rest of the states lies in shells that aren't named, such as most elements' outer s, or in no orbital, as between the atoms. At the conduction-band bottom it is so large that the named shells are a poor description. Most metals' empty p shells aren't projected on, so their neighbours' counts and shares take in part of that weight."]}, "run_times": {"this_property": ["Our DFT code, r²SCAN single point with density of states (16 atoms, 80 k-points, 720-point k-mesh for the density of states): 41 s on 16 vCPUs (Intel Xeon)."]}}